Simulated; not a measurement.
{"formula": "Ag2PdGaF6", "space_group": "P-1", "property": "altermagnetism and spin splitting", "method": {"name": "r²SCAN", "program": "dft", "known_error": "Its classing of a given order agreed with a second analysis for all 137 antiferromagnets in our tests, so it is as sure as the calculated order and structure."}, "notes": ["These values belong to the calculated collinear order, which may well not be the real one, and another order would have others.", "The remaining notes are on the crystal's structure and ground state.", "r²SCAN can choose the wrong magnetic order, or give one to a crystal that really has none."], "caution": "The crystal's structure or ground state is in some doubt; see the notes after the results.", "values": {"is_altermagnet": false, "largest_spin_moment_within_a_sphere_μB": 0.8}, "structure": {"cell": {"a": 5.138, "b": 5.361, "c": 5.545, "alpha": 64.87, "beta": 74.03, "gamma": 88.67}, "sites": [["Ag", "2i", 0.1949, 0.8107, 0.4803], ["Pd", "1a", 0, 0, 0], ["Ga", "1e", 0.5, 0.5, 0], ["F", "2i", 0.2326, 0.3816, 0.8838], ["F", "2i", 0.2489, 0.4284, 0.3418], ["F", "2i", 0.4019, 0.8714, 0.8316]], "relaxed_in": "r²SCAN", "starting_structure": "a calculated one from the Alexandria database"}, "ground_state": {"method": "r²SCAN", "program": "dft", "energy_above_hull_meV_per_atom": 59, "magnetic_order": "antiferromagnetic"}, "notes_on_the_results": {"notes": ["In the calculated order, spins are parallel out to 5.14 Å, and opposed in all of the Pd–Pd pairs at 5.36 Å and in all at 5.55 Å. The real crystal's pattern can be another.", "It isn't an altermagnet, since a translation takes one spin's atoms to the other's, which makes the two spins' bands the same at every k-point. None of the orders that were searched is one.", "The remaining notes are on the crystal's structure and ground state.", "Without a U, the gap in r²SCAN of a compound with moments on an open d shell can be several times too narrow."]}}